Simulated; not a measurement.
{"formula": "Nb3CoB7", "space_group": "Cmcm", "property": "orbital make-up of the electronic states", "method": {"name": "r²SCAN, with Löwdin's projections of the states", "program": "our DFT code", "known_error": "In our tests on 61 crystals, our DFT code and VASP agreed within 0.05 eV on a centre and 1 point on a share nine times in ten, but another choice of orbitals often changes a share by 10 to 60% of itself, and typically moves a centre by 0.1 eV, or by 0.3 for an early metal's d and 0.7 for a metal's p."}, "notes": ["Our DFT code projects the states on free atoms' orbitals, made orthogonal by Löwdin's method, and our own script averages over energy, so counts and shares are approximate.", "A shell's centre is the mean energy of the middle 80% of its filled states, over all its element's atoms, and its marks are the means around their 10% and 90% points. Its count includes its share of the bonds, so a formally empty shell has one too.", "Energies are from the Fermi level, and states are counted down to −12 eV, or −17 for Nb 4d and B 2p. A shell may have gaps between its marks, so its centre is a mean and needn't be a level. Weight in a distant band can pull a mark far out, and the centre too.", "Densities of states are of both spins, and are converged to about 5%, except beside narrow peaks and in dips. Those at the Fermi level are averaged over about 0.1 eV, so beside a steep edge they take in its tail.", "The rest of the states lies in shells that aren't named, such as most elements' outer s, or in no orbital, as between the atoms. Most metals' empty p shells aren't projected on, so their neighbours' counts and shares take in part of that weight.", "The remaining notes are on the crystal's structure and ground state.", "r²SCAN puts the magnetic metals Cr, Fe and Co too low in energy beside many of their compounds, so one that has been made can seem unstable, most of all where that element is among its competing phases."], "values": {"filled_shells": {"Nb 4d": {"electrons_per_atom": 4.1, "centre_eV": -4.32, "lower_mark_eV": -9.4, "upper_mark_eV": -1.0}, "Co 3d": {"electrons_per_atom": 7.8, "centre_eV": -2.97, "lower_mark_eV": -5.8, "upper_mark_eV": -0.9}, "B 2p": {"electrons_per_atom": 2.5, "centre_eV": -6.12, "lower_mark_eV": -10.9, "upper_mark_eV": -2.9}}, "states_at_the_fermi_level_per_eV_per_atom": 0.37, "mean_states_per_eV_per_atom_in_ranges_from_the_fermi_level": {"−1.5 to 0 eV": 0.27, "−0.3 to 0 eV": 0.28, "0 to 0.3 eV": 0.4, "0 to 1.5 eV": 0.42}, "shares_at_the_fermi_level_percent": {"Nb 4d": 50, "Co 3d": 25, "B 2p": 22, "the rest": 3}, "states_at_the_fermi_level_per_eV_per_atom_of_its_element": {"Nb 4d": 0.67, "Co 3d": 1.0, "B 2p": 0.13}}, "structure": {"cell": {"a": 3.165, "b": 14.377, "c": 8.751}, "sites": [["Nb", "4c", 0, 0.2471, 0.25], ["Nb", "8f", 0, 0.1067, 0.5544], ["Co", "4c", 0, 0.0491, 0.25], ["B", "4c", 0, 0.4328, 0.25], ["B", "8f", 0, 0.2727, 0.5325], ["B", "8f", 0, 0.3676, 0.651], ["B", "8f", 0, 0.4853, 0.5939]], "relaxed_in": "r²SCAN", "starting_structure": "a calculated one from the Alexandria database"}, "ground_state": {"method": "r²SCAN", "program": "our DFT code", "energy_above_hull_meV_per_atom": 41, "magnetic_order": "none"}, "notes_on_the_results": {"notes": ["Within 1.5 eV of the Fermi level the density of states, per eV and atom and averaged over about 0.1 eV, is highest (0.50) at the upper end of that range. Within 1.5 eV of the Fermi level it is lowest (0.18) at −0.50 eV."]}, "run_times": {"this_property": ["Our DFT code, r²SCAN single point with density of states (22 atoms, 484 k-points, 3,528-point k-mesh for the density of states): 2.5 min on 16 vCPUs (Intel Xeon)."]}}